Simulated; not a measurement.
{"property": "capture of carriers at a defect's level", "host": "monoclinic HfO₂", "formula": "HfO2", "space_group": "P2_1/c", "defect": "Nb on a site of Hf next to an interstitial O", "symbol": "Nb_Hf–O_i", "level": "(0/-1)", "method": "Every value is calculated by DFT, and not measured, in our plane-wave PAW DFT code. Each is under its method's name: the screened hybrid HSE06; DD-r²SCAN, which is r²SCAN with a share of 1/ε∞ = 0.22 of unscreened exact exchange; the middle-range hybrid HISS; or plain r²SCAN, whose gap is too narrow. The cell has 144 sites, on r²SCAN's lattice, with one mean-value k-point and smooth cutoffs centred on 510 eV (HSE06 and HISS) and 540 eV (DD-r²SCAN and r²SCAN). Each charge's start came from a search of many sites, shapes and spins in r²SCAN and HSE06, on an earlier build, or from further HSE06 relaxations that bettered it. HSE06 relaxed those starts. To find two states that a downhill path joins, one charge's structure is then given the other charge and relaxed. Each method relaxed both states at those spins, and followed each along the line through the minima, with closed shells kept unpolarised. Lower electronic states were searched for at both minima's structures, and not at the other points. The points take a looser SCF tolerance than the default, which moved a test's energy by under 0.2 meV. Where the carrier leaves its orbital on the defect, the difference of the two curves is extended as a straight line. Levels have Kumagai and Oba's correction (Phys. Rev. B 89, 195205), and count from that method's own band edges. The ions beyond the cell are added, as a second vibration that a point charge displaces, to the relaxation energies, Huang–Rhys factors, light, barriers and cross-sections. Cross-sections follow Alkauskas, Yan and Van de Walle (Phys. Rev. B 90, 075202), on each method's anharmonic curves. All take HSE06's electron–phonon coupling with the bands within 26 meV of the edge, uncorrected for the cell's charge, and a point charge's Sommerfeld factor at HSE06's harmonic mean mass. That analysis is by our own code. There is no spin–orbit coupling, dispersion term, vibrational entropy or narrowing of the gap by vibrations.", "lab_check": {"result": "This kind missed most of the marks that were set before it was compared with measurements. Only its levels passed. The figures are HSE06's, mostly for Si, Ge and GaN, and no gate oxide or silicon nitride was checked.", "levels": "Passed in HSE06 and DD-r²SCAN, and missed in the other two. 55 of 57 were found, and missed by 0.13 eV on average (10% of the gap), and by up to 0.67. DD-r²SCAN's missed by 0.13, HISS's by 0.18 and r²SCAN's by 0.28. Differences within a host missed by 0.14 eV, which is 90% of their mean size, though those over 0.2 eV had the right sign in 93% of pairs. The only three in oxides (Ga₂O₃ and ZnO) were all about 0.4 eV too shallow (34 to 71% of their depth). HSE06's gaps of GaN and AlN are 8% too narrow, and the other hybrids' 5 to 16% too wide. Oxides' gaps may be further off.", "relaxation_energies": "Missed. 20 were too large by 0.17 eV on average (53% of the measured mean), as an offset and not a factor, and the other hybrids' were larger still. In GaN about 0.07 eV of that comes from how the measured ones are defined. Changes within a host were good to 28%, and those over 0.1 eV had the right sign in 96% of pairs. Ten phonon energies were 37% too low, largely as they leave out the ions beyond the cell.", "light": "Missed. All 16 energies were too low, by 0.45 eV on average (17%; DD-r²SCAN's missed by 12% and HISS's by 11%) and by up to 1.3 in ZnO, though changes over 0.2 eV within a host all had the right sign. Ten widths in GaN were within 11% on average, but their order was unreliable.", "cross_sections": "Missed badly. 30 of 44 got a value. The 16 that release under three times their relaxation energy were off by a median factor of 10, and by up to 10⁵. The other 14 were off by a median factor of about 6,000, and by up to 10¹⁰ or more, nearly all too low, as were all 7 at attractive centres.", "barriers": "Missed. The cross-sections' own had a value for only 11, which missed by 0.02 eV on average, or as much as their size. Of the 16 classical barriers on the curves, 8 were under 0.1 eV, and the rest were 0.12 to 2.3 eV. So a high barrier or a small cross-section here doesn't show that the real capture is slow."}, "known_error": "A random sample, of 69 levels of 25 defects, was repeated in HSE06 in a cell about twice as large, at one k-point. In gaps over 2 eV the levels moved by 0.3% of the gap on average, the relaxation energies by 1.5% of their mean and the barriers by 5% of theirs. In narrower gaps those were 1.3%, 7% and 27%, the last mostly in a few cases. Cross-sections typically moved under twofold, but at worst by over 10⁵ (in Ge). By the later, fuller set of those repeats, about one in nine distances between the minima, and one in seven Huang–Rhys factors, moved by 10% or more. Searching 26 crossings in all coordinates changed their barriers by about 20% of their mean, and lowered 5 by over 0.1 eV. In a small cell, VASP's HSE06 repeated 172 sums of the two relaxation energies to 0.3% of their mean in the wider gaps, and to 0.5% in the narrower. In one more it ended in another electronic state, and was 55% higher. A barrier that rests on an extended curve is rough. Searching 61 defects again, with three times the random moves, found a lower state at 7 of their 183 stable charges (4%).", "definitions": "Q is the mass-weighted distance along the straight line from the higher charge's minimum (x = 0) to the lower's (x = 1). A charge's relaxation energy is its energy at the other's structure above its own minimum. Its phonon energy is from the cell's curvature along Q about that minimum, and its Huang–Rhys factor counts the phonons in its relaxation. A barrier on the curves is the least classical energy at which the two states meet, with the carrier at its band's edge. Tunnelling or a crossing off the line can make a real activation energy far lower, and a repulsive centre's field adds to it. Marcus's is (released − λ)²/4λ, for the mean relaxation energy λ, where the two are within twofold. A capture is inverted if it releases more than the final charge's relaxation energy. Light's energies are vertical ones, between the level and that band's edge. They're given where they lie in the gap and both charges keep the carrier on the defect, and don't show that it glows. A width is at half height, for a Gaussian. It takes one vibration along the line for all those in the cell, and so is narrower than they would give wherever soft and stiff ones both take part. A cross-section is for direct capture by many phonons alone, into one final structure, and is the coefficient over √(3kT/m), with the density-of-states mass. It leaves out capture through excited or hydrogen-like states, other vibrations, Auger capture and light, so a real one can be far larger. The carrier is taken to be in its band, though many oxides trap holes by themselves. A host's atom between the sites, with an empty site beside it, has sometimes just swung aside by about 1 Å, with its bonds whole. A small v is a vacancy.", "notes_with_values_in_HSE06_unless_they_name_another_method": ["In this host HSE06 traps a hole with no defect, about 0.11 eV from its band's edge. So a defect binds one only by as much as its level is deeper than that.", "Some of these results are doubtful; see the notes after them."], "band_gap_eV": {"HSE06": 5.72, "DD-r²SCAN": 6.58, "HISS": 6.58, "r²SCAN": 4.59}, "level_above_valence_band_eV": {"HSE06": 1.64, "DD-r²SCAN": 2.09, "HISS": 2.12, "r²SCAN": 0.94}, "distance_between_the_minima_u½Å": {"HSE06": 3.75, "DD-r²SCAN": 3.71, "HISS": 3.72, "r²SCAN": 3.65}, "longest_move_of_an_atom_Å": {"HSE06": 0.38, "DD-r²SCAN": 0.36, "HISS": 0.35, "r²SCAN": 0.38}, "part_of_each_relaxation_energy_from_ions_beyond_the_cell_eV": 0.28, "states": [{"charge": 0, "net_spin_μB": 1, "structure_in_HSE06": "One Nb lies on a 7-fold site of Hf, with 8 O at 1.94 to 2.37 Å. One O lies between the sites, with 5 O at 2.00 to 2.59 Å, 1 Nb at 2.08 Å and 2 Hf at 2.14 to 2.40 Å. Those two atoms are 2.08 Å apart.", "relaxation_is_a_rough_one_from_an_extended_curve_in": "r²SCAN", "relaxation_energy_eV": {"HSE06": 1.48, "DD-r²SCAN": 1.56, "HISS": 1.67, "r²SCAN": 1.21}, "phonon_energy_meV": {"HSE06": 29, "DD-r²SCAN": 29, "HISS": 30, "r²SCAN": 26}, "Huang_Rhys_factor": {"HSE06": 45.0, "DD-r²SCAN": 47.0, "HISS": 49.0, "r²SCAN": 38.0}}, {"charge": -1, "net_spin_μB": 0, "structure_in_HSE06": "One Nb lies on a 7-fold site of Hf, with 8 O at 1.93 to 2.45 Å. One O lies between the sites, with 1 Nb at 1.98 Å, 2 Hf at 2.17 to 2.22 Å and 6 O at 2.27 to 2.73 Å. Those two atoms are 1.98 Å apart. Of the host's other atoms, these have drawn together: Hf–O from 3.73 to 2.84 Å.", "relaxation_energy_eV": {"HSE06": 1.87, "DD-r²SCAN": 1.92, "HISS": 2.0, "r²SCAN": 1.67}, "phonon_energy_meV": {"HSE06": 31, "DD-r²SCAN": 31, "HISS": 32, "r²SCAN": 30}, "Huang_Rhys_factor": {"HSE06": 55.0, "DD-r²SCAN": 56.0, "HISS": 57.0, "r²SCAN": 50.0}}], "electron_capture": {"reaction": "Nb_Hf–O_i(0) + e⁻ → Nb_Hf–O_i(-1)", "centre": "neutral", "energy_released_eV": {"HSE06": 4.08, "DD-r²SCAN": 4.49, "HISS": 4.45, "r²SCAN": 3.65}, "barrier_rests_on_an_extended_curve_in": "DD-r²SCAN", "Marcus's_barrier_eV": {"HSE06": 0.87, "DD-r²SCAN": 1.09, "HISS": 0.93, "r²SCAN": 0.85}, "emitted_light_eV": {"HSE06": 2.21, "DD-r²SCAN": 2.57, "HISS": 2.45, "r²SCAN": 1.98}, "its_width_at_0_K_eV": {"HSE06": 0.65, "DD-r²SCAN": 0.66, "HISS": 0.68, "r²SCAN": 0.62}, "absorbed_light_that_frees_the_carrier_eV": {"HSE06": 5.56, "DD-r²SCAN": 6.05, "HISS": 6.12}, "direct_multiphonon_cross_section_at_300_K_cm²": {"HSE06": 1.3e-21, "DD-r²SCAN": 1.4e-23, "HISS": 2e-22, "r²SCAN": 8.2e-21}, "its_range_among_the_hybrids_in_decades": 2.0, "in_HSE06": {"coupling_eV_per_u½Å": 0.019, "coupling_taken_at": "Nb_Hf–O_i(-1)", "Sommerfeld_factor_at_300_K": 1.0, "coefficient_at_300_K_cm³_per_s": 1.3e-14, "cross_section_cm²": {"150 K": 2e-23, "450 K": 3.6e-20}, "its_activation_energy_near_300_K_eV": 0.2}}, "hole_capture": {"reaction": "Nb_Hf–O_i(-1) + h⁺ → Nb_Hf–O_i(0)", "centre": "attractive", "energy_released_eV": {"HSE06": 1.64, "DD-r²SCAN": 2.09, "HISS": 2.12, "r²SCAN": 0.94}, "barrier_rests_on_an_extended_curve_in": "HSE06, DD-r²SCAN, HISS and r²SCAN", "barrier_on_the_curves_eV": {"HSE06": 0.01, "DD-r²SCAN": 0.06, "HISS": 0.04, "r²SCAN": 0.02}, "Marcus's_barrier_eV": {"HSE06": 0.0, "DD-r²SCAN": 0.02, "HISS": 0.01, "r²SCAN": 0.04}, "emitted_light_eV": {"HSE06": 0.16, "DD-r²SCAN": 0.53, "HISS": 0.45}, "absorbed_light_that_frees_the_carrier_eV": {"HSE06": 3.51, "DD-r²SCAN": 4.01, "HISS": 4.13, "r²SCAN": 2.61}, "doubts_on_the_cross_section": "A value over 1.4e-14 cm² passes what s-wave scattering allows at 300 K, so it only shows that the capture is very fast.", "direct_multiphonon_cross_section_at_300_K_cm²": {"HSE06": 2.4e-14, "DD-r²SCAN": 5.2e-15, "HISS": 8.6e-15, "r²SCAN": 1.3e-14}, "its_range_among_the_hybrids_in_decades": 0.7, "in_HSE06": {"coupling_eV_per_u½Å": 0.0059, "coupling_taken_at": "Nb_Hf–O_i(0)", "Sommerfeld_factor_at_300_K": 15.0, "coefficient_at_300_K_cm³_per_s": 1.6e-07, "cross_section_cm²": {"150 K": 5e-14, "450 K": 1.5e-14}, "its_activation_energy_near_300_K_eV": -0.03}}, "agreement_between_methods": {"the_level_lies": {"in the gap's lower half": "HSE06, DD-r²SCAN, HISS and r²SCAN"}, "the_lower_barrier_on_the_curves_is": {"the hole's": "HSE06, DD-r²SCAN, HISS and r²SCAN"}, "the_electron's_capture_is": {"inverted": "HSE06, DD-r²SCAN, HISS and r²SCAN"}, "the_hole's_capture_is": {"inverted": "HSE06, DD-r²SCAN and HISS", "not inverted": "r²SCAN"}, "range_of_λ_among_the_hybrids_as_percent_of_its_mean": 9}, "atoms_in_HSE06": {"orbital_that_takes_the_carrier": "By Löwdin's projections at x = 0.5 and one k-point, which can make like atoms differ, it has 48% on O1 (mostly p) and 32% on O4 (mostly p), and 1% on the half of the atoms that is furthest from the defect.", "bonds_and_near_distances_that_change_most_Å_from_0_to_-1": ["O1–O4 2.00 → 2.33", "Hf3–O2 3.079 → 2.835", "Hf2–O1 2.400 → 2.168", "O13–Hf2 2.215 → 2.366", "Hf1–O12 2.244 → 2.364", "O6–Nb1 2.181 → 2.288", "Nb1–O1 2.075 → 1.982"], "columns": "atom | place at x = 0, in Å from the defect's middle | move to x = 1, in Å | moments at x = 0 and 1, in μB | Bader charges likewise", "nearest_atoms": ["Nb1 | 0.35 -0.88 0.41 | -0.07 0.05 -0.03 | -0.01 0.00 | 2.93 2.89", "O1 | -0.35 0.88 -0.41 | 0.12 0.14 0.34 | 0.55 0.00 | -0.93 -1.25", "O2 | -0.89 0.01 1.59 | -0.09 -0.19 0.10 | 0.01 0.00 | -1.25 -1.25", "O3 | -1.15 -2.08 0.12 | -0.02 -0.04 -0.03 | 0.00 0.00 | -1.28 -1.28", "O4 | -0.09 -0.67 -1.64 | -0.02 -0.02 -0.01 | 0.38 0.00 | -1.07 -1.29", "O5 | 2.04 0.04 -0.47 | 0.01 0.00 -0.01 | 0.00 0.00 | -1.36 -1.37", "Hf1 | 0.88 1.20 -2.13 | -0.07 -0.05 0.10 | 0.00 0.00 | 2.77 2.77", "O6 | 1.11 -2.38 1.81 | 0.01 -0.02 0.02 | 0.00 0.00 | -1.38 -1.39", "O7 | 1.57 0.07 2.05 | -0.01 0.01 0.01 | 0.00 0.00 | -1.38 -1.38", "O8 | 1.56 -2.57 -0.74 | 0.01 -0.02 -0.01 | 0.00 0.00 | -1.38 -1.38", "Hf2 | -2.29 1.50 0.86 | 0.13 -0.03 -0.04 | 0.00 0.00 | 2.79 2.77", "O9 | -1.27 3.15 0.21 | -0.07 0.11 0.02 | 0.03 0.00 | -1.34 -1.34", "O10 | -0.79 2.33 -2.52 | -0.06 -0.07 0.08 | 0.00 0.00 | -1.35 -1.36", "O11 | 1.63 2.65 -0.75 | 0.00 0.01 0.00 | 0.00 0.00 | -1.40 -1.40", "O12 | 2.01 2.71 -3.35 | -0.01 0.00 0.00 | 0.00 0.00 | -1.41 -1.41", "Hf3 | -2.82 -1.41 3.53 | 0.03 0.02 -0.02 | 0.00 0.00 | 2.78 2.78", "O13 | -3.91 2.66 1.83 | -0.01 0.02 0.02 | 0.00 0.00 | -1.41 -1.41"]}, "curves_in_HSE06": {"columns": "x | Q in u½Å | the cell's energy in eV above its own minimum, of Nb_Hf–O_i(0) | of Nb_Hf–O_i(-1). Brackets mark a point that the curve leaves out, as one charge's electrons are changing their state there or before it, and a dash one that wasn't obtained.", "points": ["-1.30 | -4.86 | (2.553) | (6.965)", "-0.97 | -3.62 | 1.409 | (5.729)", "-0.65 | -2.42 | 0.612 | 4.234", "-0.33 | -1.22 | 0.151 | 2.793", "0.00 | 0.00 | 0.000 | 1.588", "0.25 | 0.94 | 0.083 | 0.891", "0.50 | 1.87 | 0.323 | 0.395", "0.75 | 2.81 | 0.702 | 0.099", "1.00 | 3.75 | 1.193 | 0.000", "1.30 | 4.86 | (1.597) | 0.140", "1.62 | 6.06 | – | 0.601", "1.94 | 7.27 | – | 1.402", "2.28 | 8.54 | – | 2.602"]}, "host_crystal": {"primitive_cell_Å": ["5.1136 0.0000 -0.0068", "0.0000 5.1816 0.0000", "-0.8647 0.0000 5.2237"], "supercell_matrix": [[-1, 2, -1], [1, 2, 1], [2, -1, -1]], "nearest_image_Å": 12.4, "means_over_directions_in_r²SCAN": {"optical_permittivity": 4.55, "static_permittivity": 17.6, "mean_longitudinal_optical_phonon_meV": 83}, "masses_of_one_band_and_valley_in_HSE06": {"electron": {"density_of_states": 1.6, "harmonic_mean": 1.3}, "hole": {"density_of_states": 3.1, "harmonic_mean": 2.7}}}, "notes_on_the_results": {"notes_with_values_in_HSE06_unless_they_name_another_method": ["This Nb_Hf–O_i(0) lies 0.12 eV above the lowest that was found at that charge, and so is metastable. The level between the two charges' lowest states is at 1.75 eV from the valence band's edge.", "Nb_Hf–O_i(0) is never the lowest charge (a negative U), by at least 0.33 eV: +1 and -1 are equal at 2.08 eV from the valence band's edge."]}, "run_times": ["HSE06 relaxation and search for lower electronic states in our DFT code, 4 runs (145 atoms): 35 to 50 s each on one H100.", "HSE06 in our DFT code: both charges' relaxations, the points of both curves, and the searches for lower electronic states (145 atoms): 262 s on one H100.", "HSE06 relaxation of the perfect supercell, and band edges in the primitive cell, in our DFT code (144 atoms): 19 s on one H200.", "HSE06 electron–phonon couplings with the band edges in our DFT code (145 atoms): 153 s on one H100.", "DD-r²SCAN in our DFT code: both charges' relaxations, the points of both curves, and the searches for lower electronic states (145 atoms): 315 s on one H100.", "DD-r²SCAN relaxation of the perfect supercell, and band edges in the primitive cell, in our DFT code (144 atoms): 17 s on one H200.", "HISS in our DFT code: both charges' relaxations, the points of both curves, and the searches for lower electronic states (145 atoms): 283 s on one H100.", "HISS relaxation of the perfect supercell, and band edges in the primitive cell, in our DFT code (144 atoms): 49 s on one H200.", "r²SCAN in our DFT code: both charges' relaxations, the points of both curves, and the searches for lower electronic states (145 atoms): 1,238 s on 32 vCPUs (Intel Xeon 6975P-C).", "r²SCAN relaxation of the perfect supercell, and band edges in the primitive cell, in our DFT code (144 atoms): 20 s on 32 vCPUs (AMD EPYC)."]}